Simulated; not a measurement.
{"formula": "Ba2Sr3In5Sn", "space_group": "P-6m2", "property": "orbital make-up of the electronic states", "method": {"name": "r²SCAN, with Löwdin's projections of the states", "program": "our DFT code", "known_error": "In our tests on 61 crystals, our DFT code and VASP agreed within 0.05 eV on a centre and 1 point on a share nine times in ten, but another choice of orbitals often changes a share by 10 to 60% of itself, and typically moves a centre by 0.1 eV, or by 0.3 for an early metal's d and 0.7 for a metal's p."}, "notes": ["Our DFT code projects the states on free atoms' orbitals, made orthogonal by Löwdin's method, and our own script averages over energy, so counts and shares are approximate.", "A shell's centre is the mean energy of the middle 80% of its filled states, over all its element's atoms, and its marks are the means around their 10% and 90% points. Its count includes its share of the bonds, so a formally empty shell has one too.", "Energies are from the Fermi level, and states are counted down to −17 eV. A shell may have gaps between its marks, so its centre is a mean and needn't be a level. Weight in a distant band can pull a mark far out, and the centre too.", "Densities of states are of both spins, and are converged to about 5%, except beside narrow peaks and in dips. Those at the Fermi level are averaged over about 0.1 eV, so beside a steep edge they take in its tail.", "The rest of the states lies in shells that aren't named, such as most elements' outer s, or in no orbital, as between the atoms. Most metals' empty p shells aren't projected on, so their neighbours' counts and shares take in part of that weight.", "The empty d shells of Ba and Sr are projected on for the shares, and not for the counts.", "The d shells of Ba and Sr are wide enough to take in part of the neighbours' states, so their weight at the Fermi level can be too high.", "These states are calculated without spin–orbit coupling, which would split Ba 5p, In 5p and Sn 5p."], "values": {"filled_shells": {"Ba 5p": {"electrons_per_atom": 6.0, "centre_eV": -14.57, "lower_mark_eV": -14.8, "upper_mark_eV": -14.5}, "In 5s": {"electrons_per_atom": 1.3, "centre_eV": -5.41, "lower_mark_eV": -8.4, "upper_mark_eV": -2.2}, "In 5p": {"electrons_per_atom": 2.6, "centre_eV": -2.34, "lower_mark_eV": -6.6, "upper_mark_eV": -0.5}, "Sn 5s": {"electrons_per_atom": 1.7, "centre_eV": -6.53, "lower_mark_eV": -6.7, "upper_mark_eV": -5.8}, "Sn 5p": {"electrons_per_atom": 4.1, "centre_eV": -1.09, "lower_mark_eV": -1.9, "upper_mark_eV": -0.5}}, "states_at_the_fermi_level_per_eV_per_atom": 0.31, "mean_states_per_eV_per_atom_in_ranges_from_the_fermi_level": {"−1.5 to 0 eV": 0.65, "−0.3 to 0 eV": 0.35, "0 to 0.3 eV": 0.31, "0 to 1.5 eV": 0.57}, "shares_at_the_fermi_level_percent": {"In 5p": 42, "Sr 4d": 28, "Ba 5d": 12, "Sn 5p": 9, "In 5s": 3, "the rest": 6}, "states_at_the_fermi_level_per_eV_per_atom_of_its_element": {"Ba 5d": 0.2, "Sr 4d": 0.31, "In 5s": 0.019, "In 5p": 0.29, "Sn 5s": 0.008, "Sn 5p": 0.31}}, "structure": {"cell": {"a": 6.21, "c": 11.251}, "sites": [["Ba", "2g", 0, 0, 0.1944], ["Sr", "1c", "1/3", "2/3", 0], ["Sr", "2i", "2/3", "1/3", 0.3241], ["In", "2h", "1/3", "2/3", 0.2958], ["In", "3k", 0.1589, 0.8411, 0.5], ["Sn", "1e", "2/3", "1/3", 0]], "relaxed_in": "r²SCAN", "starting_structure": "a calculated one from the Open Quantum Materials Database"}, "ground_state": {"method": "r²SCAN", "program": "our DFT code", "energy_above_hull_meV_per_atom": 68, "magnetic_order": "none"}, "notes_on_the_results": {"notes": ["Within 1.5 eV of the Fermi level the density of states, per eV and atom and averaged over about 0.1 eV, is highest (0.94) at −1.40 eV. It stays above half of that from −1.88 to −0.33 eV, which reaches beyond those 1.5 eV. Within 1.5 eV of the Fermi level it is lowest (0.18) at +0.35 eV."]}, "run_times": {"this_property": ["Our DFT code, r²SCAN single point with density of states, 2 runs (11 atoms, 196 k-points, 864-point k-mesh for the density of states): 39 to 42 s each on 16 vCPUs (AMD EPYC).", "Of these, the runs added for the analysis of the shells (methods run: r²SCAN) used 10 vCPU-minutes.", "Of these, the runs added for the analysis of the Fermi level (methods run: r²SCAN) used 11 vCPU-minutes.", "A calculation may also rest on runs that weren't added for it."]}}